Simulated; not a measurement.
{"formula": "Ag2BeSnSe4", "space_group": "I-4", "property": "point defect", "of": {"defect": "Sr on Ag's site", "site": ["Ag", "2a", 0, 0, 0]}, "method": {"name": "r²SCAN+rVV10 supercell at one k-point, searched from several starting structures in PBEsol, corrected for its size, and set against HSE06's band edges", "program": "VASP 6.6.1, with our DFT code for the band edges and the permittivity, and pydefect 0.10.1 for the correction", "known_error": "Twenty donors' levels were 0.15 eV from measured ones on average, but the seven deeper than 0.1 eV were 0.4 off and the worst 1.4; formation energies were 0.5 eV off for Schottky and Frenkel pairs, nearly all in halides, and a like calculation of neutral oxygen vacancies was 0.8 eV off."}, "notes": ["Only the nearest neighbours are listed, so longer bonds may be left out.", "The remaining notes are on the crystal's structure and ground state.", "r²SCAN+rVV10 puts Cu's and Ag's filled d levels too high, so such a compound's gap is typically 0.6 to 1.1 eV too narrow, and can close."], "caution": "Some of these results are doubtful; see the notes after them.", "values": {"stable_charges": null, "transition_levels": null, "formation_energy_with_fermi_level_at_valence_band_top_eV": null, "formation_energy_with_fermi_level_in_mid_gap_eV": null}, "structure": {"cell": {"a": 5.965, "c": 10.844}, "sites": [["Ag", "2a", 0, 0, 0], ["Ag", "2c", 0, 0.5, 0.25], ["Be", "2b", 0, 0, 0.5], ["Sn", "2d", 0, 0.5, 0.75], ["Se", "8g", 0.2159, 0.227, 0.6127]], "relaxed_in": "r²SCAN+rVV10", "starting_structure": "a calculated one from the Alexandria database"}, "ground_state": {"method": "r²SCAN+rVV10", "program": "our DFT code", "energy_above_hull_meV_per_atom": 15, "magnetic_order": "none"}, "notes_on_the_results": {"notes": ["Charges from +1 to −1 were calculated, in a supercell of 48 atoms whose images lie 10.9 Å apart. There, at one mean-value k-point, away from Γ, VASP relaxed ten defect structures with PBEsol, and then, with r²SCAN+rVV10, the best at each charge that the defect held. A relaxation stops, often at its first step in the second functional, once it is predicted to gain under 4 meV more in the first or 8 meV in the second, and that gain is counted. One that runs out of steps may have up to 50 meV left. The size correction (after Kumagai and Oba) uses a static permittivity of 10.9 to 11.1 by axis. Of two sites it is on the one that is lowest at a charge of +1, by 0.03 eV in PBEsol. Its other charges were started only there, and on another site its levels may differ.", "The band edges are HSE06's, by our DFT code, 1.4 eV apart. Aligned by the mean electrostatic potential, HSE06's valence-band top lies 0.36 eV below r²SCAN+rVV10's, and its conduction-band bottom 0.22 eV above r²SCAN+rVV10's, whose gap is 0.85 eV with the supercell's settings. These values leave out spin–orbit coupling, which narrows the ground state's gap by 0.04 eV. Unless it is said below, a deep level stays put while those edges move, so its depth changes by that edge's shift.", "The defect's levels aren't settled, since at a charge of −1 the whole cell rearranged. Started from the same rearrangement, the perfect supercell gains nothing that matters in PBEsol, so the rearrangement is the defect's own, and reaches too far for this cell.", "The study goes on without counting those runs of the defect, so none of the numbers below is settled. That leaves no calculated state at a charge of −1, though one there may be stable. It may lie far lower, so any formation energy below may be far too high, and any charge beyond those that were calculated is a guess. As the Fermi level rises through the gap, the defect's charge goes from +1 to 0. (+1/0) is shallow: no deeper state of its electron was found, and a hydrogen-like model with a calculated band mass of 0.14 free-electron masses binds it by roughly 0.016 eV.", "At a charge of +1, it has 4 Se at 2.91 Å, where Ag had 4 Se at 2.65 Å.", "Formation energy, not settled: 1.38 eV with the Fermi level in mid-gap (0.66 eV at the valence-band top and 2.08 eV at the conduction-band bottom), under the conditions of growth that favour the defect most, with chemical potentials, counted from the elements at 0 K, of −4.63 eV for Sr and −0.10 eV for Ag, in equilibrium with solid BeSe from the Materials Project, solid Ag₈SnSe₆ from the Materials Project, solid AgSnSe₂ from the Materials Project and solid Sr₂SnSe₅ from the Materials Project. These energies put the crystal 15 meV per atom above its competing phases of other formulas, which is within the functional's error, so it is taken as level with them, which narrows the chemical potentials' range or fixes them.", "At a charge of −1 at least one starting structure didn't settle, or rearranged the whole cell, and is left out.", "These further numbers aren't settled. A state at a charge of −1 isn't counted, since the whole cell rearranged. If it is counted, then by r²SCAN+rVV10's own states, at +1, 0 and −1, the uncounted state at a charge of −1 misses being stable by 0.08 eV."]}, "run_times": {"this_property": ["Our DFT code, r²SCAN single point, 2 runs (8 atoms): 10 s (4×4×4 k-mesh) and 19 s (200 k-points) on 4 vCPUs (AMD EPYC).", "Our DFT code, r²SCAN single point with band energies, 3 runs (8 atoms): from 12 s (5×5×5 k-mesh, bands at 4 k-points) to 32 s (128 k-points, bands at 97 k-points) on 4 vCPUs (AMD EPYC), summing to 59 s.", "Our DFT code, HSE06 single point with band energies (8 atoms, 75 k-points, bands at 2 k-points): 68 s on 16 vCPUs (AMD EPYC).", "Our DFT code, r²SCAN DFPT Γ-point phonons, permittivity and Born charges with their ground state (8 atoms, 128 k-points, 9×9×9 k-mesh for the density and further k-points of its own for the field's response): 1.9 min on 16 vCPUs (AMD EPYC).", "pydefect, finite-size charge corrections, 15 runs: 2 to 3 s each on 4 vCPUs (AMD EPYC), summing to 33 s.", "Its runs, timed or not, include those on the perfect crystal, and any on an element, but not those behind its hull of competing phases."]}}